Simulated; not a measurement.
{"formula": "Sm3FeGaS7", "space_group": "P6_3", "property": "Bader charges", "method": {"name": "r²SCAN, with Bader's analysis of the density", "program": "our DFT code", "known_error": "In our tests on ten compounds of lanthanides with 4f in the core, our DFT code's charge on the lanthanide was 0.03 to 0.08 e higher than VASP's, and no other element's differed by more."}, "notes": ["Sites are numbered by element in the order of the structure's list, and are given only where an element's atoms differ by 0.05 e or more.", "A Bader charge is not an oxidation state: in a salt it's usually smaller, and in an alloy it also counts how the atoms share the space.", "Our own script averages the atoms' charges, and gives any maximum of the density on a bond between two like atoms of a non-metal or metalloid to those atoms.", "The remaining notes are on the crystal's structure and ground state.", "Sm is calculated as trivalent, with its 4f electrons held in the core, so their moment and levels are left out. Its PAW file is pslibrary's, regenerated with an added f projector that was set by agreement with VASP.", "Sm's empty 4f level may really lie below the conduction band, and narrow the gap.", "r²SCAN can choose the wrong magnetic order, or give one to a crystal that really has none."], "caution": "The crystal's structure or ground state is in some doubt; see the notes after the results.", "values": {"mean_charges_e": {"Sm": 1.98, "Fe": 1.07, "Ga": 1.32, "S": -1.19}, "charges_of_unlike_sites_e": {"S1": -1.16, "S2": -1.15, "S3": -1.24}, "mean_basin_volumes_Å3": {"Sm": 17.6, "Fe": 10.7, "Ga": 11.6, "S": 25.9}}, "structure": {"cell": {"a": 9.796, "c": 6.172}, "sites": [["Sm", "6c", 0.1539, 0.3767, 0], ["Fe", "2a", 0, 0, 0.1801], ["Ga", "2b", "1/3", "2/3", 0.5766], ["S", "2b", "1/3", "2/3", 0.2131], ["S", "6c", 0.091, 0.5696, 0.7285], ["S", "6c", 0.0993, 0.2348, 0.4204]], "relaxed_in": "r²SCAN", "starting_structure": "a measured one from the Crystallography Open Database"}, "ground_state": {"method": "r²SCAN", "program": "our DFT code", "energy_above_hull_meV_per_atom": 3, "magnetic_order_without_4f_moments": "antiferromagnetic"}, "notes_on_the_results": {"notes": ["The remaining notes are on the crystal's structure and ground state.", "A distortion to a lower symmetry strains the crystal by up to 0.5% and shifts atoms by up to 0.04 Å, which is averaged out in the structure that is given.", "Without a U, the gap in r²SCAN of a compound with moments on an open d shell can be several times too narrow."]}, "run_times": {"this_property": ["Our DFT code, r²SCAN single point with Bader charges (24 atoms, 80 k-points, spin-polarised): 2.3 min on 16 vCPUs (AMD EPYC)."]}}